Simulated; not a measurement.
{"formula": "NH4Zr2(PO4)3", "space_group": "R3c", "property": "band gap", "method": {"name": "HSE06, without phonons or spin–orbit coupling, but for the values that name the coupling", "program": "dft"}, "notes": ["HSE06's band edges were sought on its k-mesh, at points where the ground state's bands lie at or near their edges, and where its own levels pointed to a narrower gap. So a place that symmetry doesn't fix is usually taken from those bands, and is only rough.", "Coordinates of k are in the reciprocal axes of the conventional cell."], "values": {"band_gap_eV": 6.31, "gap_type": "indirect, but nearly direct", "valence_top_at": "Γ", "conduction_bottom_at": "near k = (0, 0, 0.77)", "least_direct_gap_eV": 6.33, "least_direct_gap_at": "near k = (0, 0, 0.62)", "band_gap_with_spin_orbit_eV": 6.31}, "structure": {"cell": {"a": 8.699, "c": 24.549}, "sites": [["N", "6a", 0, 0, 0.001], ["H", "6a", 0, 0, 0.0425], ["H", "18b", 0.0662, 0.1266, 0.4862], ["Zr", "6a", 0, 0, 0.1561], ["Zr", "6a", 0, 0, 0.3536], ["P", "18b", 0.0026, 0.2863, 0.2542], ["O", "18b", 0.026, 0.2029, 0.9047], ["O", "18b", 0.057, 0.2147, 0.2055], ["O", "18b", 0.16, 0.4664, 0.2705], ["O", "18b", 0.1723, 0.4523, 0.9702]], "relaxed_in": "r²SCAN", "starting_structure": "a calculated one from the Materials Project"}, "ground_state": {"method": "r²SCAN", "program": "dft", "energy_above_hull_meV_per_atom": 0, "band_gap_eV": 5.11, "magnetic_order": "none"}, "notes_on_the_results": {"notes": ["At their nearest, the two edges' k-points lie 0.20 Å⁻¹ apart.", "Spin–orbit coupling doesn't change the gap in r²SCAN on this structure, and so is taken not to change HSE06's."], "on_the_method": {"known_error": "In our tests on 19 crystals other than halides to which it gave over 6 eV, HSE06 missed the measured gap, mostly an edge of absorption, by 0.65 eV on average, and was usually too narrow."}}, "run_times": {"this_property": ["HSE06 single point with band energies (44 atoms, 16 k-points, bands at 4 k-points): 96 s on 16 vCPUs (Intel Xeon).", "r²SCAN+SOC single point with band energies (44 atoms, 25 k-points, with a search for the band edges over many further k-points): 2.2 min on 16 vCPUs (Intel Xeon).", "Together these used 61 vCPU-minutes.", "Of these, the runs added for a study of the band edges with spin–orbit coupling (methods run: r²SCAN+SOC) used 35 vCPU-minutes.", "A calculation may also rest on runs that weren't added for it."]}}